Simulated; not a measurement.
{"material": "bilayer AuI", "family": "bilayers of layered halides, oxides and other crystals", "design": {"layer": "AuI"}, "joint": "bilayer AuI", "method": "Two layers in vacuum, at 0 K, with their atoms and lattice relaxed in r²SCAN+rVV10 (PAW, 500 eV, and 700 eV for the lattice). They are also pressed up to 1.2 Å closer and relaxed again, and the lower minimum is kept. Stiffnesses are those between the layers' centres of mass, with each plane of atoms free to move as a whole, and that for shear is the mean of two directions. The parted layers keep the joint's lattice. Where a crystal has two unlike gaps that alternate, only one is calculated. Band gaps are found on a k-mesh, where any spin–orbit shift is r²SCAN's, and any shift to HSE06 is interpolated from a mesh that may be coarser. Energies and forces have no spin–orbit coupling or dipole correction. No other stacking, magnetic order or charge-density wave is sought.", "check_against_measurements": {"summary": "The gap was compared with those of 43 bulk crystals (Crystallography Open Database), 36 of them with halogens outermost. On the 40 that gave a value it was 0.02 Å too wide on average, and 0.11 Å off in a change between two of them, against 1.0 Å for predicting none. Only three had gaps under 2 Å, which came out about 0.16 Å too narrow, and without them the error is 0.09 Å against 0.46. All but one had at most 8 atoms in a layer's cell, as only half of the list does. The comparison leaves out hydroxides, which are unchecked, and five layers with pnictogens outermost that had been compared earlier, one of which was 1.1 Å wider than its bulk crystal. The stiffnesses were compared with 13 crystals' each, nearly all from a bulk crystal's elastic constants or vibrations, which needn't be a bilayer's. A change in the shear stiffness was off by a factor of 2.3, against 2.7 for predicting none, and one in the normal stiffness by a factor of 2.6, which is no better than predicting none. Without that same pnictogen the factors are 1.5 and 1.9. The work of separation is unchecked.", "properties": {"gap between the layers": {"bar": "met", "least_change_taken_as_resolved": "0.35 Å"}}, "failed": {"normal stiffness": "an error in a change of 0.96 in the logarithm, against a bar of 0.25 and 0.88 for predicting no change"}}, "start": "The layers began as they lie in a measured crystal, of space group 138 (the Crystallography Open Database's entry 9008986; Wyckoff, Crystal Structures, volume 1, 1963). Their gap began at 2.66 Å. Once relaxed, they were pressed 1.2 Å closer and relaxed again, which led to the same energy, within 0.002 J/m².", "spins": "The calculation has no spin polarisation.", "k_mesh": [13, 13], "values": {"normal_stiffness_GPa_per_nm": 37.7, "breathing_mode_per_cm": 18.9, "breathing_mode_share_of_rigid_motion": 1.0, "shear_stiffness_GPa_per_nm": 14.5, "shear_modes_per_cm": [11.4, 11.4], "gap_between_outermost_nuclei_angstrom": 2.769, "nearest_atoms": "I–I", "nearest_distance_angstrom": 4.08, "work_of_separation_J_per_m2": 0.27, "rigid_pull_angstrom_and_J_per_m2": [[-0.3645, 0.0347], [-0.1845, 0.0078], [-0.0045, 0.0], [0.1755, 0.0054], [0.3555, 0.0193], [0.5355, 0.0382], [0.7155, 0.0593], [0.8955, 0.081], [1.0755, 0.1019]], "one_layer_as_it_lies_in_the_joint": {"method": "HSE06 plus r²SCAN's spin–orbit shift", "band_gap_eV": 2.48}, "bilayer": {"method": "HSE06 plus r²SCAN's spin–orbit shift", "band_gap_eV": 2.31}}, "structure_before_relaxing": {"lattice_angstrom": [[4.35, 0.0, 0.0], [0.0, 4.35, 0.0], [0.0, 0.0, 25.92]], "symbols": ["Au", "I", "Au", "I", "Au", "I", "Au", "I"], "positions_angstrom": [[3.262, 1.088, 9.528], [2.175, 0.0, 11.628], [1.088, 3.262, 9.528], [0.0, 2.175, 7.427], [1.088, 1.088, 16.392], [0.0, 2.175, 14.292], [3.262, 3.262, 16.392], [2.175, 0.0, 18.493]], "layer": [0, 0, 0, 0, 1, 1, 1, 1]}, "structure": {"lattice_angstrom": [[4.2449, 0.0, 0.0], [0.0, 4.2449, 0.0], [0.0, 0.0, 25.92]], "symbols": ["Au", "I", "Au", "I", "Au", "I", "Au", "I"], "positions_angstrom": [[3.187, 1.065, 9.423], [2.122, 0.0, 11.578], [1.058, 3.18, 9.423], [0.0, 2.122, 7.256], [1.065, 1.058, 16.502], [0.0, 2.122, 14.347], [3.18, 3.187, 16.502], [2.122, 0.0, 18.669]], "layer": [0, 0, 0, 0, 1, 1, 1, 1]}, "run_times": ["r²SCAN+rVV10 relaxation of the lattice in the DFT code, 2 runs (8 atoms): 50 to 75 s each on 16 vCPUs (AMD EPYC).", "r²SCAN+rVV10 relaxation (8 atoms): 6 s on 16 vCPUs (AMD EPYC).", "r²SCAN+rVV10 relaxation, 2 runs (4 atoms): 59 s each on 4 vCPUs (AMD EPYC).", "r²SCAN+rVV10 single points, 6 runs (8 atoms): 44 to 277 s each on 16 vCPUs (AMD EPYC, Intel Xeon).", "r²SCAN+rVV10 band edges, 4 runs (4 to 8 atoms): 6 to 16 s each on 16 vCPUs (AMD EPYC).", "r²SCAN spin–orbit band edges, 2 runs (4 to 8 atoms): 33 to 73 s each on 16 vCPUs (AMD EPYC).", "HSE06 band edges, 2 runs (4 to 8 atoms): 64 to 91 s each on 16 vCPUs (AMD EPYC)."]}